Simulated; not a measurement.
{"formula": "CaO", "space_group": "P6_3/mmc", "property": "band gap", "method": {"name": "HSE06, without phonons or spin–orbit coupling, but for the values that name the coupling", "program": "dft", "known_error": "In our tests on four oxides of alkali or alkaline-earth metals to which it gave over 4 eV, HSE06 was 1.0 to 1.7 eV narrower than the measured band gap."}, "notes": ["In hindsight, the tests on four oxides probably overstate HSE06's error by about a fifth, since for Li₂O and CaO they set its indirect gap against a measured one that is probably direct. With its direct gaps for those two, HSE06 is about 0.8 to 1.35 eV too narrow."], "values": {"band_gap_eV": 4.58, "gap_type": "direct", "valence_top_at": "Γ", "conduction_bottom_at": "Γ", "least_direct_gap_eV": 4.58, "band_gap_with_spin_orbit_eV": 4.58}, "measured": ["Measured on CaO (Fm-3m): band gap 6.9 eV (direct, from optical data).", "Measured on CaO (Fm-3m): band gap 7.03 eV.", "Measured on CaO (phase not stated): smallest direct gap 6.88 eV (2 K, at X).", "Measured on CaO (NaCl type, Fm-3m): smallest direct gap 6.88 eV (single crystal, 2 K, direct gap at X point)."], "structure": {"cell": {"a": 3.981, "c": 4.77}, "sites": [["Ca", "2c", "1/3", "2/3", 0.25], ["O", "2d", "1/3", "2/3", 0.75]], "relaxed_in": "r²SCAN", "starting_structure": "a calculated one from the Alexandria database"}, "ground_state": {"method": "r²SCAN", "program": "dft", "energy_above_hull_meV_per_atom": 101, "band_gap_eV": 3.63, "magnetic_order": "none"}, "notes_on_the_results": {"notes": ["Spin–orbit coupling doesn't change the gap in r²SCAN on this structure, and so is taken not to change HSE06's.", "The remaining notes are on the crystal's structure and ground state.", "The crystal lies 101 meV per atom above another structure of this formula, a measured one (COD 9006712) in space group Fm-3m."]}, "run_times": {"this_property": ["HSE06 single point with band energies (4 atoms, 100 k-points, bands at 3 k-points): 6 s on 16 vCPUs (AMD EPYC).", "r²SCAN+SOC single point with band energies (4 atoms, 180 k-points, with a search for the band edges over many further k-points): 7 s on 4 vCPUs (AMD EPYC).", "Together these used 2.1 vCPU-minutes.", "Of these, the runs added for a study of the band edges with spin–orbit coupling (methods run: r²SCAN+SOC) used 28 vCPU-seconds.", "A calculation may also rest on runs that weren't added for it."]}}